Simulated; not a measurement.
{"formula": "ZrTiCN", "space_group": "R3m", "property": "plasma frequency and Fermi velocity", "method": {"name": "r²SCAN", "program": "The DFT code and BoltzTraP2 26.3.1", "known_error": "In our tests on 28 metals, its plasma frequencies missed the measured ones by 13% in the median and were mostly too high, most of all in the magnets Fe and FeSn, at 1.7 and 2.6 times the measured."}, "notes": ["BoltzTraP2 interpolated the bands from 512 irreducible k-points. The sums over the Fermi surface are at 300 K, without spin–orbit coupling. The plasma frequency is Drude's, unscreened. All electrons are taken to have one mean free path λ, which isn't calculated. Correlations that make electrons heavier are left out."], "structure": {"cell": {"a": 3.168, "c": 15.477}, "sites": [["Zr", "3a", 0, 0, 0], ["Ti", "3a", 0, 0, 0.4983], ["C", "3a", 0, 0, 0.7551], ["N", "3a", 0, 0, 0.2451]], "relaxed_in": "r²SCAN", "starting_structure": "a calculated one from the Materials Project"}, "values": {"plasma_frequency_eV": 6.04, "rms_fermi_velocity_1e5_m_per_s": 7.24, "resistivity_times_mean_free_path_1e-16_ohm_m2": 10.1, "lowest_plasma_frequency_eV": 5.99, "highest_plasma_frequency_eV": 6.16, "resistivity_times_mean_free_path_along_best_axis_1e-16_ohm_m2": 9.6, "resistivity_times_mean_free_path_along_worst_axis_1e-16_ohm_m2": 10.3}, "ground_state": {"method": "r²SCAN", "program": "dft", "energy_above_hull_meV_per_atom": 69, "magnetic_order": "none"}, "notes_on_the_results": {"notes": ["The plasma frequency is 5.99 eV in the ab plane and 6.16 along c, with a root mean square of 6.04. On their own k-mesh, these sums have 0.30 states per eV and atom at the Fermi level.", "The resistivity times λ is 10.3 × 10⁻¹⁶ Ω m² in the ab plane and 9.60 along c, with a harmonic mean of 10.1."]}, "run_times": {"this_property": ["r²SCAN single point with band energies, 3 runs (4 atoms, 1,323 k-points): from 5 s (bands at 169 k-points) to 14 s (bands at 512 k-points) on 4 vCPUs (AMD EPYC), summing to 26 s.", "BoltzTraP2, band interpolation and Boltzmann transport, 2 runs (4 atoms, 3 bands): 8 s (169 irreducible k-points) and 9 s (512 irreducible k-points) on 4 vCPUs (AMD EPYC).", "Together these used 2.9 vCPU-minutes."]}}